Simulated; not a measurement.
{"formula": "Zr3O3N2", "space_group": "Cmcm", "property": "point defect", "of": {"defect": "N on O's site", "site": ["O", "4c", 0, 0.753, 0.25]}, "method": {"name": "r²SCAN supercell at one k-point, searched from several starting structures in PBEsol, relaxed in VASP, given its energies by single points in our DFT code, corrected for its size, and set against HSE06's band edges", "program": "VASP 6.6.1 for the supercells' structures, with our DFT code for their energies, our DFT code for the band edges and the permittivity, and pydefect 0.10.1 for the correction", "known_error": "This sort of defect wasn't checked systematically, but donors' levels deeper than 0.1 eV were 0.4 eV from measured ones on average, and anion vacancies' 0.6 eV, and localised holes were up to 0.8 eV too deep; formation energies were 0.5 eV off for Schottky and Frenkel pairs, nearly all in halides, and a like calculation of neutral oxygen vacancies was 0.8 eV off. All those tests but the oxygen vacancies' had VASP's energies for the supercells, and not our DFT code's. The cells weren't relaxed again in our DFT code, which would usually change the energies only slightly."}, "notes": ["Charges from +1 to −1 were calculated, in a supercell of 80 atoms whose images lie 10.6 Å apart. There, at one mean-value k-point, away from Γ, VASP relaxed nine defect structures with PBEsol, and then, with r²SCAN, the best at each charge that the defect held. A relaxation stops, often at its first step in the second functional, once it is predicted to gain under 4 meV more in the first or 8 meV in the second, and that gain is counted. One that runs out of steps may have up to 50 meV left. The size correction (after Kumagai and Oba) uses a static permittivity of 13 to 25 by axis. Of two sites it is on the one that is lowest at a charge of −1, by 0.68 eV in PBEsol. Its other charges were started only there, and on another site its levels may differ.", "The remaining notes are on the crystal's structure and ground state.", "The gap in r²SCAN is typically 20 to 30% too narrow, by our tests."], "caution": "Some of these results are doubtful; see the notes after them.", "structure": {"cell": {"a": 4.048, "b": 10.643, "c": 10.646}, "sites": [["Zr", "4c", 0, 0.1909, 0.25], ["Zr", "8f", 0, 0.1434, 0.5577], ["O", "4c", 0, 0.753, 0.25], ["O", "8f", 0, 0.0436, 0.1156], ["N", "8f", 0, 0.2987, 0.0789]], "relaxed_in": "r²SCAN", "starting_structure": "a calculated one from the Materials Project"}, "values": {"host_band_gap_eV": 4.08, "stable_charges": [0, -1], "further_charges_may_be_stable": true, "transition_levels": [{"charges": "0/-1", "above_valence_band_eV": 0.43, "below_conduction_band_eV": 3.65}], "formation_energy_with_fermi_level_at_valence_band_top_eV": {"0": 2.09, "-1": 2.52}, "formation_energy_with_fermi_level_in_mid_gap_eV": 0.48, "growth_for_these_energies": {"favours_the_defect": "most", "chemical_potentials_from_elements_at_0_K_eV": {"N": -1.03, "O": -4.16}, "in_equilibrium_with": ["the phases into which the crystal would decompose, in its place", "N₂ gas at 1000 K and 1 bar", "solid ZrO₂ from the Materials Project", "solid Zr₂ON₂ from the Materials Project"]}, "opposite_growth": {"chemical_potentials_from_elements_at_0_K_eV": {"N": -1.1, "O": -4.21}, "in_equilibrium_with": ["the phases into which the crystal would decompose, in its place", "solid ZrO₂ from the Materials Project", "solid Zr₂ON₂ from the Materials Project", "solid ZrN from our own calculations"], "adds_to_formation_energy_eV": 0.02}, "unpaired_electrons": {"0": 1, "-1": 0}}, "ground_state": {"method": "r²SCAN", "program": "our DFT code", "energy_above_hull_meV_per_atom": 7, "magnetic_order": "none"}, "notes_on_the_results": {"notes": ["Aligned by the mean electrostatic potential, HSE06's valence-band top lies 0.53 eV below r²SCAN's, and its conduction-band bottom 0.30 eV above r²SCAN's, whose gap is 3.25 eV with the supercell's settings. Unless it is said below, a deep level stays put while those edges move, so its depth changes by that edge's shift.", "The formation energies and levels are from single points in our DFT code with r²SCAN, at the same k-point, on the structures that VASP relaxed: the perfect cell's and the defect's at charges of +1, 0 and −1, and also as the trapped hole distorts it. The elements' energies are our DFT code's too, as the chemical potentials are. The structures, the spins, the orbitals that decide which states count and the relaxation that follows a capture are VASP's. So are r²SCAN's own gap and band edges above.", "At the level (0/−1) the hole is localised on a pair of N that were 2.80 Å apart, though it is at the point of spreading. Its energy is taken from the orbital that it empties, in the distorted cell with that orbital filled, since r²SCAN would spread it out, and moves with the valence-band top from r²SCAN to HSE06. In our tests holes that spread this far over their neighbours came out 0.2 to 0.3 eV too deep in a cell of the usual size. It isn't known whether the defect can turn positive, since no starting structure put a second hole into the first one's distortion.", "At a charge of −1, it has 4 Zr at 2.08 to 2.24 Å, where O had 4 Zr at 2.13 to 2.33 Å. At a charge of 0 the defect has the localised hole. It is shared by two N, which close from 2.80 to 2.67 Å and hold 28% and 14% of its orbital.", "These energies put the crystal 7 meV per atom above its competing phases of other formulas, which is within the functional's error, so it is taken as level with them, which narrows the chemical potentials' range or fixes them.", "The following capture's numbers are only for information, and aren't settled, since the carrier is loosely trapped, and in GaN such a one's emission came out 0.8 eV too low. At a charge of 0 the defect can capture an electron from the conduction-band bottom, which frees 3.65 eV. The atoms then move, by 1.7 amu^½ Å in mass-weighted distance, and give 0.72 eV to phonons, so the emission peaks at 2.93 eV. Of that relaxation, 0.24 eV is the correction for the cell's size, mostly for the ions' polarisation beyond it. The motion and its forces are only those within the cell. By the forces that set off that motion, the phonons' mean energy is 63 meV, and so the Huang–Rhys factor is 11. That makes the band 0.50 eV wide at half its height in the cold, and 0.55 eV at 300 K. The two states' parabolas cross 3.0 eV up, which is the classical barrier to capture without light. Any error in HSE06's gap passes into these energies.", "Whether the perfect crystal traps a hole as deeply isn't known.", "N₂ and O₂ are taken as no richer than at 1000 K and 1 bar, and all else is at 0 K. With the Fermi level less than 1.56 eV below the conduction-band bottom its energy is below zero, so it would form until it had pushed the Fermi level back.", "Only the nearest neighbours are listed, so longer bonds may be left out. HSE06 often makes so wide a gap too narrow, by a few tenths of an eV or, in the widest, by over 2 eV, so levels may lie further from one edge or both than is given, and one just inside the true gap may be missed. The edges' error also passes into the formation energies of charged states, and of those with a shallow or localised carrier.", "Another form of this crystal is 4 meV per atom lower, so this one may be unstable to a distortion that this supercell can't hold."]}, "run_times": {"this_property": ["Our DFT code, r²SCAN single point, 6 runs: from 5 s (16 atoms, 48 k-points) to 57 s (80 atoms, 1 k-point, spin-polarised) on 4 vCPUs, summing to 2.9 min.", "Our DFT code, HSE06 single point with band energies (16 atoms, 24 k-points, bands at 2 k-points): 43 s on 16 vCPUs (Intel Xeon).", "Our DFT code, r²SCAN single point with band energies (16 atoms, 96 k-points, bands at 4 k-points): 10 s on 4 vCPUs (AMD EPYC 9R45).", "Our DFT code, r²SCAN DFPT Γ-point phonons, permittivity and Born charges with their ground state (16 atoms, 48 k-points, further k-points of its own for the field's response): 45 s on 16 vCPUs (AMD EPYC).", "pydefect, finite-size charge corrections, 19 runs: 2 to 5 s each on 4 vCPUs, summing to 58 s.", "Our DFT code, r²SCAN single point with band energies (16 atoms, 96 k-points, bands at 15 k-points): 14 s on 4 vCPUs (Intel Xeon).", "Its runs, timed or not, include those on the perfect crystal, and any on an element, but not those behind its hull of competing phases."]}}